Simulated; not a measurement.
{"formula": "La2Pt4AgAs3", "space_group": "P-4m2", "property": "optical response and colour of a metal", "method": {"name": "r²SCAN", "program": "dft", "known_error": "In our tests on 21 metals, its reflectance near 633 nm missed the measured one by 4 percentage points in the median, but by 19 to 28 in copper, TiN and AuAl₂, and in an earlier test by 38 in VN."}, "notes": ["The spectrum is that of independent particles, without local fields or spin–orbit coupling. The free electrons' damping isn't calculated, but taken as 0.1 eV. The transitions between bands are smeared by 0.1 eV, and their lifetimes, which would smooth peaks and dips, are left out.", "A reflectance is a flat surface's at normal incidence, and the colour is that of its mirror reflection in daylight. They and ε are means over polarisations. The film is free-standing and has that mean ε, and the sunlight is AM1.5G. The sphere is far smaller than the wavelength, and a value for a range is a mean over photon energy. The dip is the lowest clear local minimum from 390 to 750 nm, and its place is only rough.", "r²SCAN misplaces the f levels of La, so the transitions from or to them are unreliable.", "The lowest plasmon is taken as the first energy at which ε₁ rises through zero with an ε₂ under 2, or under 5 if that zero is sharp. The strongest peak of energy loss can lie far higher. Over 8 eV ε₁ often grazes zero, so the plasmon can be many eV wide, and another zero could have counted. Its energy hasn't been tested against measurement."], "values": {"unscreened_plasma_energy_of_free_electrons_eV": 3.51, "least_unscreened_plasma_energy_over_polarisations_eV": 2.33, "polarisation_of_plasmon_and_onset": "across c", "lowest_plasmon_eV": 13.09, "interband_onset_eV": null, "reflectance_percent": {"450 nm": 48, "550 nm": 46, "633 nm": 44, "650 nm": 45}, "permittivity_at_633_nm": {"ε1": 5.7, "ε2": 15}, "dip_in_reflectance": {"wavelength_nm": 480, "reflectance_percent": 44}, "interband_ε2": {"0.5 eV": 72, "0.75 eV": 24, "1 eV": 20, "1.25 eV": 17, "1.5 eV": 16, "2 eV": 15, "3 eV": 13, "5 eV": 8.2}, "colour_CIELAB": {"L*": 73, "a*": 0, "b*": -1, "C*": 1}, "sunlight_absorbed_by_an_opaque_piece_percent": 50, "daylight_through_a_10_nm_film_percent": 28, "width_of_hyperbolic_range_eV": 0.0, "absorption_of_a_small_sphere_in_water_um2_per_um3": {"400 to 700 nm": 14, "700 to 1350 nm": 7.3}, "mean_interband_ε2_from_800_to_2500_nm": 25}, "structure": {"cell": {"a": 4.419, "c": 10.264}, "sites": [["La", "2g", 0, 0.5, 0.2434], ["Pt", "1a", 0, 0, 0], ["Pt", "1b", 0.5, 0.5, 0], ["Pt", "2g", 0, 0.5, 0.6385], ["Ag", "1c", 0.5, 0.5, 0.5], ["As", "1d", 0, 0, 0.5], ["As", "2g", 0, 0.5, 0.8739]], "relaxed_in": "r²SCAN", "starting_structure": "a calculated one from the Alexandria database"}, "ground_state": {"method": "r²SCAN", "program": "dft", "energy_above_hull_meV_per_atom": 127, "magnetic_order": "none"}, "notes_on_the_results": {"notes": ["The free electrons' plasma energy is 3.51 eV (4.0 across c and 2.3 along c). The plasmon is given for light polarised across c, where the crystal conducts best. That polarisation's ε₁ first rises through zero at 1.13 eV, but with an ε₂ of 16 that is too damped to count as a plasmon. The lowest zero that is sharp, or has little loss, is the plasmon at 13.09 eV.", "For light polarised across c, the ε₂ of the transitions between bands is already over 1 at 0.3 eV, the lowest energy that is looked at, so no onset is given. A clear window, in which it stays under 1 just above the plasmon, is looked for only where the plasmon lies under 5 eV.", "The absorption of a small sphere of it in water has no strong, clear peak between 0.5 and 5 eV, but rises to 48 μm² per μm³ by 5 eV. The sphere's plasmon needs ε₁ near −3.5 and a small ε₂.", "From 1.13 eV to 1.81 eV, ε₁ is negative for one polarisation and positive for another, and that is the widest of several such stretches. But to count as hyperbolic it has to be larger in size than ε₂ in both, and no such range is 0.05 eV wide. Within that stretch it comes nearest at 1.20 eV, where ε is 1.8 + 16i across c and −2.3 + 22i along c."]}, "run_times": {"this_property": ["r²SCAN single point with independent-particle optics (10 atoms, 294 k-points, 147-point k-mesh for the optics, 183 bands, k·p interpolation between the k-points): 2.2 min on 4 vCPUs (Intel Xeon)."]}}